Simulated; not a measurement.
{"formula": "TiRhIrPt", "space_group": "Pmmm", "property": "Bader charges", "method": {"name": "r²SCAN, with Bader's analysis of the density", "program": "our DFT code", "known_error": "In our tests on over 100 crystals, our DFT code's and VASP's mean charges of an element differed by 0.01 e in the median, and by about 0.3 e at most, in perchlorates, where our DFT code's match a calculation with all the electrons."}, "notes": ["A Bader charge is not an oxidation state: in a salt it's usually smaller, and in an alloy it also counts how the atoms share the space.", "Our own script averages the atoms' charges, and gives any maximum of the density on a bond between two like atoms of a non-metal or metalloid to those atoms.", "Electrons between the atoms, as in an electride, count as an atom's unless the density has a maximum there.", "The values leave out spin–orbit coupling."], "structure": {"cell": {"a": 3.81, "b": 3.862, "c": 3.901}, "sites": [["Ti", "1a", 0, 0, 0], ["Rh", "1d", 0.5, 0, 0.5], ["Ir", "1f", 0.5, 0.5, 0], ["Pt", "1g", 0, 0.5, 0.5]], "relaxed_in": "r²SCAN", "starting_structure": "a calculated one from the Alexandria database"}, "values": {"mean_charges_e": {"Ti": 1.63, "Rh": -0.28, "Ir": -0.62, "Pt": -0.74}, "mean_basin_volumes_Å3": {"Ti": 8.6, "Rh": 14.7, "Ir": 17.0, "Pt": 17.1}}, "ground_state": {"method": "r²SCAN", "program": "our DFT code", "energy_above_hull_meV_per_atom": 7, "magnetic_order": "none"}, "run_times": {"this_property": ["Our DFT code, r²SCAN single point with Bader charges (4 atoms, 3,456 k-points): 39 s on 4 vCPUs (AMD EPYC)."]}}